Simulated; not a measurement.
{"formula": "Y3AgGeS7", "space_group": "P6_3", "property": "band gap under pressure", "method": {"name": "r²SCAN, from cells of slightly less and more volume with the shape and atoms relaxed, at 0 K", "program": "dft", "known_error": "In our tests of r²SCAN on nine mostly stiff crystals without moments, the gap's dE/d ln V was on average 1.0 eV from the measured one and its dE/dP 7 meV per GPa, though a soft crystal's error per GPa can be many times that."}, "notes": ["The remaining notes are on the crystal's structure and ground state.", "r²SCAN puts Cu's and Ag's filled d levels too high, so such a compound's gap is typically 0.6 to 1.1 eV too narrow, and can close."], "caution": "Some of these results are doubtful; see the notes after them.", "structure": {"cell": {"a": 10.01, "c": 5.786}, "sites": [["Ag", "2a", 0, 0, 0], ["Y", "6c", 0.133, 0.3612, 0.3988], ["Ge", "2b", "1/3", "2/3", 0.8139], ["S", "2b", "1/3", "2/3", 0.1921], ["S", "6c", 0.1023, 0.5811, 0.6526], ["S", "6c", 0.1067, 0.2746, 0.9381]], "relaxed_in": "r²SCAN", "starting_structure": "a guess, made by putting other elements into another crystal's structure, and relaxing or resizing it with learned potentials"}, "values": {"gap_slope_with_pressure_meV_per_GPa": null, "gap_slope_with_log_volume_eV": null, "least_direct_gap_slope_with_log_volume_eV": 0.19, "hydrostatic_bulk_modulus_GPa": 67.0}, "ground_state": {"method": "r²SCAN", "program": "dft", "energy_above_hull_meV_per_atom": 14, "band_gap_eV": 2.33, "magnetic_order": "none"}, "notes_on_the_results": {"notes": ["With 2% less and more volume (steps of 0.02 in ln V), and the shape and atoms relaxed, the pressure changes by +1.42 and −1.26 GPa, which is a bulk modulus of 67.0 GPa. Each 1% of volume changes a by 0.27% and c by 0.45%.", "The r²SCAN gap changes by −35 meV when squeezed and by +4 meV when stretched. Those make no single slope. The squeezed side alone gives a dE/d ln V of 1.73 eV and the stretched side 0.18, and neither counts as a result.", "The least direct gap changes by −5 meV when squeezed and by +3 meV when stretched, so its dE/d ln V is 0.19 eV and its dE/dP is −2.8 meV per GPa.", "A slope of under 1 eV in the volume is within the method's error, so even its sign is unsure."]}, "run_times": {"this_property": ["r²SCAN relaxation in a fixed cell, 7 runs (24 atoms, 112 k-points): from 15 s (3 steps) to 32 s (6 steps) on 16 vCPUs (AMD EPYC), summing to 2.6 min.", "r²SCAN single point with band energies, 3 runs (24 atoms, 36 k-points): from 16 s (bands at 35 k-points) to 20 s (bands at 34 k-points) on 16 vCPUs (AMD EPYC), summing to 54 s.", "Together these used 57 vCPU-minutes."]}}